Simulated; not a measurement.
{"formula": "TaNi2Te2Se", "space_group": "P2_1/m", "property": "optical response and colour of a metal", "method": {"name": "r²SCAN+rVV10", "program": "dft", "known_error": "In our tests on 21 metals, its reflectance near 633 nm missed the measured one by 4 percentage points in the median, but by 19 to 28 in copper, TiN and AuAl₂, and in an earlier test by 38 in VN."}, "notes": ["The spectrum is that of independent particles, without local fields or spin–orbit coupling. The free electrons' damping isn't calculated, but taken as 0.1 eV. The transitions between bands are smeared by 0.1 eV, and their lifetimes, which would smooth peaks and dips, are left out.", "A reflectance is a flat surface's at normal incidence, and the colour is that of its mirror reflection in daylight. They and ε are means over polarisations. The film is free-standing and has that mean ε, and the sunlight is AM1.5G. The sphere is far smaller than the wavelength, and a value for a range is a mean over photon energy.", "Local fields would change ε most for light polarised perpendicular to its layers.", "The lowest plasmon is taken as the first energy at which ε₁ rises through zero with an ε₂ under 2, or under 5 if that zero is sharp. The strongest peak of energy loss can lie far higher. Over 8 eV ε₁ often grazes zero, so the plasmon can be many eV wide, and another zero could have counted. Its energy hasn't been tested against measurement."], "structure": {"cell": {"a": 7.51, "b": 3.652, "c": 10.306, "beta": 109.91}, "sites": [["Ni", "2e", 0.0401, 0.25, 0.4349], ["Ni", "2e", 0.5907, 0.25, 0.0924], ["Ta", "2e", 0.2164, 0.25, 0.7019], ["Te", "2e", 0.5943, 0.25, 0.8448], ["Te", "2e", 0.7159, 0.25, 0.4968], ["Se", "2e", 0.9269, 0.25, 0.186]], "relaxed_in": "r²SCAN+rVV10", "starting_structure": "a calculated one from the Open Quantum Materials Database"}, "values": {"unscreened_plasma_energy_of_free_electrons_eV": 2.23, "least_unscreened_plasma_energy_over_polarisations_eV": 0.76, "polarisation_of_plasmon_and_onset": "in the direction in which the crystal conducts best", "lowest_plasmon_eV": 18.46, "interband_onset_eV": null, "reflectance_percent": {"450 nm": 43, "550 nm": 40, "633 nm": 40, "650 nm": 40}, "permittivity_at_633_nm": {"ε1": 9.1, "ε2": 12}, "interband_ε2": {"0.5 eV": 21, "0.75 eV": 11, "1 eV": 8.1, "1.25 eV": 9.1, "1.5 eV": 9.8, "2 eV": 12, "3 eV": 10, "5 eV": 7.9}, "colour_CIELAB": {"L*": 69, "a*": 1, "b*": -2, "C*": 2}, "sunlight_absorbed_by_an_opaque_piece_percent": 59, "daylight_through_a_10_nm_film_percent": 33, "width_of_hyperbolic_range_eV": 0.26, "absorption_of_a_small_sphere_in_water_um2_per_um3": {"400 to 700 nm": 12, "700 to 1350 nm": 5.3}, "mean_interband_ε2_from_800_to_2500_nm": 11}, "ground_state": {"method": "r²SCAN+rVV10", "program": "dft", "energy_above_hull_meV_per_atom": 6, "magnetic_order": "none"}, "notes_on_the_results": {"notes": ["The free electrons' plasma energy is 2.23 eV (3.6 along b, 1.3 at 48° from c and 0.8 at 28° from a). The plasmon is given for light polarised in the direction in which the crystal conducts best. That polarisation's ε₁ first rises through zero at 1.05 eV, but with an ε₂ of 12 that is too damped to count as a plasmon. The lowest zero that is sharp, or has little loss, is the plasmon at 18.46 eV.", "Up to 8 eV, the mean ε₂ of the transitions between bands has local peaks of 13 at 2.6 eV and 8.7 at 5.4 eV. For light polarised in the direction in which the crystal conducts best, the ε₂ of the transitions between bands is already over 1 at 0.3 eV, the lowest energy that is looked at, so no onset is given. A clear window, in which it stays under 1 just above the plasmon, is looked for only where the plasmon lies under 5 eV.", "At 633 nm, by axis, ε is 4.4 + 14i along b, 8.5 + 5.9i at 25° from a and 14 + 17i at 45° from c. Depending on the polarisation, the reflectance runs from 30 to 46%, a contrast of 17 points by the unrounded values.", "The absorption of a small sphere of it in water has no strong, clear peak between 0.5 and 5 eV, but rises to 44 μm² per μm³ by 5 eV. The sphere's plasmon needs ε₁ near −3.5 and a small ε₂.", "From 0.43 eV to 0.69 eV the crystal is hyperbolic: ε₁ is negative for one polarisation and positive for another, and in both larger in size than ε₂. The loss matters least at 0.59 eV, where ε is −30 + 21i along b and 9.2 + 6.3i at 27° from a. Its lower end is set by the positive ε₁, and just beyond it ε is 9.7 + 10i at 32° from c. Its upper end is set by the negative ε₁, and just beyond it ε is −16 + 16i along b."]}, "run_times": {"this_property": ["r²SCAN+rVV10 single point with independent-particle optics (12 atoms, 240 k-points, 120-point k-mesh for the optics, 203 bands, k·p interpolation between the k-points): 65 s on 16 vCPUs (AMD EPYC)."]}}